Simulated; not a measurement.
{"formula": "CaPb3Br8", "space_group": "R-3m", "property": "refractive index and optical absorption", "method": {"name": "r²SCAN with spin–orbit coupling, by independent particles, with the shift that would give HSE06's gap without the coupling, and without excitons, local fields or phonons", "program": "dft", "known_error": "In our tests it missed 15 measured gaps of compounds of Tl, Pb or Bi by 0.4 eV on average, mostly too low, and eight refractive indices were 4% too high."}, "notes": ["Each transition is smeared by 0.1 eV, which limits how well an onset is placed.", "Local fields would lower the index and the absorption most for light polarised perpendicular to its layers. In our tests on four layered semiconductors, that index less the one within the layers was 0.2 to 0.6 too high, so a large birefringence may be half the real one, and a small one many times too small or of the wrong sign.", "In our tests on five halides of Tl or Pb, HSE06's gap with the coupling was 0.4 to 1.0 eV narrower than the measured one.", "The remaining notes are on the crystal's structure and ground state.", "Without spin–orbit coupling, the gap in r²SCAN+rVV10 of a halide of Tl or Pb is typically about 10% too narrow.", "With spin–orbit coupling a gap in r²SCAN+rVV10 is usually too narrow, so it needn't be nearer the real one than the gap without."], "values": {"refractive_index_at_long_wavelengths": 2.14, "electronic_permittivity": 4.56, "refractive_index_at_589_nm": 2.25, "refractive_index_at_589_nm_by_polarisation": {"across c": 2.29, "along c": 2.17}, "birefringence_at_long_wavelengths": 0.099, "birefringence_at_589_nm": 0.118, "abbe_number": 12, "onset_of_direct_absorption_at_1_per_μm_eV": 3.28, "onset_above_band_gap_eV": 0.1, "onset_of_direct_absorption_at_10_per_μm_eV": 3.61, "direct_absorption_at_589_nm_per_μm": 0, "efficiency_of_an_ideal_solar_cell_0.5_μm_thick_by_direct_absorption_percent": 2.3}, "structure": {"cell": {"a": 8.774, "c": 18.637}, "sites": [["Ca", "3a", 0, 0, 0], ["Pb", "9e", 0.5, 0, 0], ["Br", "6c", 0, 0, 0.2444], ["Br", "18h", 0.16, 0.84, 0.0859]], "relaxed_in": "r²SCAN+rVV10", "starting_structure": "a calculated one from the Alexandria database"}, "ground_state": {"method": "r²SCAN+rVV10", "program": "dft", "energy_above_hull_meV_per_atom": 29, "magnetic_order": "none"}, "notes_on_the_results": {"notes": ["Every transition is moved up by 0.44 eV, which without the coupling would make the least direct gap 3.80 eV, as in HSE06. The coupling narrows r²SCAN's least direct gap by 0.55 eV, to 2.81 eV, which the shift makes 3.25 eV. It narrows r²SCAN's band gap by 0.54 eV, and the same change turns the 3.72 eV in HSE06 into 3.18 eV.", "The polarisations' onsets lie close together: their spread, from where one reaches 1 per μm to where all do, is 0.01 eV.", "Up to 10 eV, the mean ε₂, smoothed by 0.1 eV, has peaks of 5.5 at 4.4 eV, 6.2 at 5.2 eV, 6.6 at 6.2 eV and 2.6 at 8.5 eV.", "Sunlight (AM1.5G) offers 1.1 mA/cm² above the band gap of 3.18 eV, of which a film 500 nm thick on a mirror, with no reflection at its front, absorbs 0.9 by direct transitions. With only the radiative loss of a perfect absorber with that gap, a film's efficiency would be 2.3%.", "Without the coupling, by the same functional and shift, absorption would reach 1 per μm at 3.93 eV, which is 0.21 eV above its band gap of 3.72 eV; the spread between polarisations would be 0.34 eV; the index at 589 nm would be 2.17; the Abbe number would be 17.2; a film's efficiency would be 0.1%."]}, "run_times": {"this_property": ["r²SCAN single point, 2 runs (12 atoms): 7 s (3×3×3 k-mesh) and 12 s (98 k-points) on 4 vCPUs (Intel Xeon).", "r²SCAN single point with band energies, 2 runs (12 atoms, 3×3×3 k-mesh): 16 s (bands at 36 k-points) and 17 s (bands at 25 k-points) on 4 vCPUs (Intel Xeon).", "HSE06 single point with band energies (12 atoms, 16 k-points, bands at 2 k-points): 35 s on 16 vCPUs (Intel Xeon).", "r²SCAN+SOC single point with band energies (12 atoms, 3×3×3 k-mesh, with a search for the band edges over many further k-points): 10 s on 16 vCPUs (Intel Xeon).", "r²SCAN+SOC single point with independent-particle optics (12 atoms, 50 k-points, 3,200-point k-mesh for the optics, 260 bands): 17 min on 16 vCPUs (Intel Xeon).", "r²SCAN single point with independent-particle optics (12 atoms, 50 k-points, 3,200-point k-mesh for the optics, 130 bands): 64 s on 16 vCPUs (Intel Xeon).", "r²SCAN single point with independent-particle optics (12 atoms, 50 k-points, 130 bands, k·p interpolation between the k-points): 71 s on 4 vCPUs (Intel Xeon).", "Together these used 5.1 vCPU-hours."]}}